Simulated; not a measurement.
{"formula": "Na4AlSbO6", "space_group": "C2", "property": "orbital make-up of the electronic states", "method": {"name": "r²SCAN, with Löwdin's projections of the states", "program": "our DFT code", "known_error": "In our tests on 61 crystals, our DFT code and VASP agreed within 0.05 eV on a centre and 1 point on a share nine times in ten, but another choice of orbitals often changes a share by 10 to 60% of itself, and typically moves a centre by 0.1 eV, or by 0.3 for an early metal's d and 0.7 for a metal's p."}, "notes": ["Our DFT code projects the states on free atoms' orbitals, made orthogonal by Löwdin's method, and our own script averages over energy, so counts and shares are approximate.", "A shell's centre is the mean energy of the middle 80% of its filled states, over all its element's atoms, and its marks are the means around their 10% and 90% points. Its count includes its share of the bonds, so a formally empty shell has one too.", "What a shell has below the lowest energy that is counted, as in the 2s bands of N, O and F, is left out, so its count can be short.", "Energies are from the valence-band top, and states are counted down to −12 eV, or −17 for Sb 5s. A shell may have gaps between its marks, so its centre is a mean and needn't be a level. Weight in a distant band can pull a mark far out, and the centre too.", "The shares of the highest filled and the lowest empty state are means over any states that are degenerate with them. Those within 0.3 eV can differ, since a flatter band nearby can outweigh that state.", "These states are calculated without spin–orbit coupling, which would split Sb 5p.", "The remaining notes are on the crystal's structure and ground state.", "The gap in r²SCAN is typically 20 to 30% too narrow, by our tests."], "caution": "Some of these results are doubtful; see the notes after them.", "structure": {"cell": {"a": 5.307, "b": 9.189, "c": 5.678, "beta": 108.54}, "sites": [["Na", "2a", 0, 0, 0], ["Na", "2a", 0, 0.3141, 0], ["Na", "2a", 0, 0.6641, 0], ["Na", "2b", 0, 0.1578, 0.5], ["Al", "2b", 0, 0.8256, 0.5], ["Sb", "2b", 0, 0.4907, 0.5], ["O", "4c", 0.1936, 0.6609, 0.7031], ["O", "4c", 0.238, 0.8444, 0.2972], ["O", "4c", 0.2471, 0.4685, 0.2968]], "relaxed_in": "r²SCAN", "starting_structure": "a calculated one from the Open Quantum Materials Database"}, "values": {"filled_shells": {"Al 3p": {"electrons_per_atom": 0.7, "centre_eV": -2.74, "lower_mark_eV": -4.1, "upper_mark_eV": -1.4}, "Sb 5s": {"electrons_per_atom": 0.7, "centre_eV": -6.96, "lower_mark_eV": -7.2, "upper_mark_eV": -6.5}, "Sb 5p": {"electrons_per_atom": 1.1, "centre_eV": -3.68, "lower_mark_eV": -4.1, "upper_mark_eV": -2.4}, "O 2p": {"electrons_per_atom": 5.2, "centre_eV": -1.46, "lower_mark_eV": -4.0, "upper_mark_eV": -0.2}}, "shares_within_0.3_eV_of_the_valence_band_top_percent": {"O 2p": 98, "the rest": 2}, "shares_within_0.3_eV_of_the_conduction_band_bottom_percent": {"O 2p": 22, "Sb 5s": 16, "the rest": 62}, "shares_of_the_highest_filled_state_percent": {"O 2p": 98, "the rest": 2}, "shares_of_the_lowest_empty_state_percent": {"O 2p": 18, "Sb 5s": 15, "the rest": 67}}, "ground_state": {"method": "r²SCAN", "program": "our DFT code", "energy_above_hull_meV_per_atom": 20, "magnetic_order": "none"}, "notes_on_the_results": {"notes": ["The rest of the states lies in shells that aren't named, such as most elements' outer s, or in no orbital, as between the atoms. At the conduction-band bottom it is so large that the named shells are a poor description. Most metals' empty p shells aren't projected on, so their neighbours' counts and shares take in part of that weight."]}, "run_times": {"this_property": ["Our DFT code, r²SCAN single point with density of states (12 atoms, 180 k-points, 1,859-point k-mesh for the density of states): 45 s on 16 vCPUs (Intel Xeon)."]}}